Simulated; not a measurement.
{"step": "TaBr4* → TaBr3* + Br*", "face": "Al₃Ta(110)", "about": "Part of a network of reactions for the thermal atomic layer deposition of Al3Ta on itself. The slab was cut from the crystal at rev-vdW-DF2's lattice (a = 3.846, c = 8.550 Å), and is 8.1 Å thick, with its lowest 57% of atoms held and Al outermost. In rev-vdW-DF2 it had the lowest surface energy of 23 endings of 9 low-index faces that aren't polar, each in its smallest cell, at chemical potentials midway between those of the film's equilibria with its two neighbouring solids. In rev-vdW-DF2's tests of this slab with Cl, CO and an adatom, a finer k-mesh than the energies' moved an energy of adsorption by up to 0.01 eV (0.7%), a wider cell (where the site was the same) by 0.01 eV (0.6%), and more held layers by 0.04 eV (2.3%), where the percentages are of those energies' mean size.", "method": "Plane-wave PAW DFT in our DFT code. rev-vdW-DF2 made the structures and vibrations, from starts that learned potentials proposed, and r²SCAN+rVV10, optB88-vdW and RPBE are single points on those structures. optB88-vdW is close kin to rev-vdW-DF2, so their agreement shows little, and RPBE has no dispersion, so it binds large fragments too weakly. A star marks what is adsorbed. Each fragment is alone in its cell on a clean face, where a film that grows is crowded and rough. Energies are electronic, with no zero-point energy unless they say so. The slab is Al66Ta18, with its lowest 48 atoms held, in a cell of 1.40 nm² by 25 Å, with a dipole correction. Its k-mesh is 2×2 shifted for structures and 3×3 for energies, which are extrapolated from a Gaussian smearing of 0.2 eV. Each energy had a search for lower electronic states. rev-vdW-DF2's also tested for a magnet, and the other methods have spin only where it found one. Wavenumbers are with the slab held still, so by the reduced mass the stretch of a bond to one of its atoms is too low, by up to about half where that atom is much the lighter. Reactants and products are each at their lowest found, and apart, from runs that aren't among those timed here. Atoms count as bonded within 1.22 times the sum of their covalent radii plus 0.1 Å, and hollows of different stacking aren't told apart.", "search": "The learned potential PET-MAD began 18 scans and 40 guesses with the bonds half made, and refined the lowest, which it also tried at 24 other places. Another learned potential climbed from 32 copies of the lowest tops. DFT tried 3 of the lowest paths, and a lower one may exist. Moves between sites and conformers are taken to be faster than the step. One calculator jumped between all these structures, which is the likely cause of any warning on its trajectory's energy.", "known_errors": ["Against 15 barriers of small molecules on Ru, Rh, Ir and NiAl, derived from measurements (three are those of functionals that match molecular beams, one of them RPBE), the mean absolute error was 0.41 eV (46% of the mean size) in rev-vdW-DF2, 0.50 (55%) in r²SCAN+rVV10, 0.35 (39%) in optB88-vdW and 0.16 (18%) in RPBE. On average rev-vdW-DF2 put the 7 from the gas 0.56 eV (77%) too low, the 5 splittings on the surface 0.29 eV (31%) too low and the 3 recombinations 0.28 eV (22%) too high. In rev-vdW-DF2, 29 differences between them of over 0.2 eV (0.87 on average) were 58% off, and 86% had the right sign. So rev-vdW-DF2 missed our pass mark (0.2 eV and 25%, with differences under 50% off and 85% right in sign). RPBE met it. Trends between faces are barely tested. No measured case had a halogen, a precursor or a large ligand, or was on Mo or a silicide.", "In all 26 whole reactions that were checked against tabulated enthalpies (of metal halides, carbonyls and RuO₄), all four methods put the way from the gaseous precursor to the film too far uphill, by a mean 1.6 to 1.9 eV a molecule (47% to 57% of the mean size). Their spread doesn't show this error, and how it's shared among the steps is unknown.", "A random 162 steps were searched again on PET-MAD alone, about three times as hard and from another seed. In rev-vdW-DF2 its top was over 0.1 eV lower (about 14% of a typical barrier) in 24, and that much higher in 11. Only 10 of the lower ones were converged saddles that lead to the products, and those were at most 0.5 eV lower.", "As a test of the program alone, VASP made r²SCAN+rVV10 single points on the same structures for 1099 steps of smaller fragments without spin. Its barriers differed from our DFT code's by a mean 0.004 eV (0.6% of their mean size), and by at most 0.03."], "outcome": "The top is a saddle that was converged on DFT's forces, with a negative curvature along its mode. DFT relaxations from its two sides gave the structures before and after it. Those could stop at 0.05 eV/Å, so either may be a shelf and no true minimum.", "top_above_the_reactants_eV": {"rev-vdW-DF2": 0.35, "r²SCAN+rVV10": 0.38, "optB88-vdW": 0.34, "RPBE": 0.3, "range": "0.08 eV, 23% of their mean size (0.04 eV without RPBE)"}, "reaction_energy_eV": {"rev-vdW-DF2": -0.06, "r²SCAN+rVV10": 0.01, "optB88-vdW": -0.09, "RPBE": -0.23, "range": "0.24 eV, of values near zero (0.10 eV without RPBE)", "signs": "too near zero to tell"}, "rates": {"about": "By transition-state theory, at kT/h over the highest in free energy of the top and the two sides, with no tunnelling, diffusion or count of equivalent paths. Where two fragments meet, a constant is per site, and is to be multiplied by both coverages. The adsorbate's atoms vibrate harmonically on a rigid slab, with imaginary modes and those under 50 cm⁻¹ raised to that, which understates the entropy of what is loosely bound.", "°C": [200, 300, 400], "forward": {"rev-vdW-DF2_zero_point_change_to_the_top_eV": -0.01, "rev-vdW-DF2_prefactor_over_the_top_at_300_°C_per_s": "5.9e+12", "log10_rate_constant_per_s": {"rev-vdW-DF2": [9.2, 9.8, 10.3], "r²SCAN+rVV10": [8.8, 9.5, 10.0], "optB88-vdW": [9.3, 9.9, 10.4], "RPBE": [9.7, 10.2, 10.6], "range": [0.9, 0.7, 0.6], "range_without_RPBE": [0.5, 0.4, 0.4]}}, "backward": {"rev-vdW-DF2_zero_point_change_to_the_top_eV": 0.0, "rev-vdW-DF2_prefactor_over_the_top_at_300_°C_per_s": "8.4e+11", "log10_rate_constant_per_s": {"rev-vdW-DF2": [7.6, 8.3, 8.9], "r²SCAN+rVV10": [8.0, 8.7, 9.2], "optB88-vdW": [7.3, 8.1, 8.7], "RPBE": [6.3, 7.2, 7.9], "range": [1.7, 1.5, 1.3], "range_without_RPBE": [0.7, 0.6, 0.5]}}}, "in_rev-vdW-DF2": {"apart": {"TaBr4*": "Ta to 4 Al and 1 Ta; Br to 1 Al (×4)", "TaBr3*": "Ta to 4 Al and 1 Ta; Br to 1 Al (×2)", "Br*": "Br to 2 Al"}, "along_the_path": {"before": {"eV_against_the_top_on_the_structures_mesh": -0.35, "parting_Ta1–Br4_Å": 2.65, "bonded": "Ta to 4 Al and 1 Ta; Br to 1 Al (×4)"}, "top": {"eV_against_the_top_on_the_structures_mesh": 0.0, "parting_Ta1–Br4_Å": 3.42, "bonded": "Ta to 4 Al and 1 Ta; Br to 1 Al (×3); Br to 2 Al"}, "after": {"eV_against_the_top_on_the_structures_mesh": -0.2, "parting_Ta1–Br4_Å": 4.35, "bonded": "Ta to 5 Al and 1 Ta; Br to 1 Al (×3); Br to 2 Al"}}, "at_the_top": {"bonds_to_the_slab_Å": {"Ta1–Ta(s)": [2.65], "Ta1–Al(s)": [2.79, 2.92, 3.02, 3.07], "Br2–Al(s)": [2.65], "Br3–Al(s)": [2.8], "Br4–Al(s)": [2.57, 2.72], "Br5–Al(s)": [2.54]}, "own_bonds_Å": {"Ta1–Br2": 2.57, "Ta1–Br3": 2.62, "Ta1–Br5": 2.69}, "bader_charge_e": -1.91, "bader_charges_e": {"Ta1": 0.75, "Br2": -0.62, "Br3": -0.6, "Br4": -0.76, "Br5": -0.67}, "work_function_eV": {"clean": 4.01, "with_it": 4.43}, "d_band_centre_of_the_bonded_atoms_when_clean_eV": 0.47, "largest_move_of_a_slab_atom_Å": 0.15, "wavenumbers_cm-1": "60i 22 32 47 66 71 78 84 95 108 126 130 159 180 203", "structure_Å": "Ta1 0.00 0.00 1.46; Br2 1.69 1.52 2.64; Br3 -2.17 1.00 2.53; Br4 2.68 -1.95 2.31; Br5 -1.04 -2.19 2.63; Ta(s) 0.11 -0.14 -1.19; Al(s) -1.26 2.10 0.12; Al(s) 1.47 -2.31 0.07; Al(s) 1.49 2.10 0.07; Al(s) -1.31 -2.36 0.11; Al(s) 4.19 -2.27 0.07"}}, "run_times": ["a search for a fragment's poses with the learned potential PET-MAD (89 atoms): 458 s on 16 vCPUs (AMD EPYC).", "a search for a step's saddles with the learned potential PET-MAD (89 atoms): 454 s on 16 vCPUs (Intel Xeon).", "rev-vdW-DF2 search for a saddle and its ends in our DFT code, with the learned potential PET-MAD choosing the steps, 2 runs (89 atoms): 350 to 526 s each on 16 vCPUs (AMD EPYC).", "rev-vdW-DF2 relaxation of a slab in our DFT code (84 atoms): 35 s on 16 vCPUs (AMD EPYC).", "rev-vdW-DF2 single point on a slab in our DFT code, with a search for lower electronic states, 3 runs (84 to 89 atoms): 18 to 358 s each on 16 vCPUs (AMD EPYC, Intel Xeon).", "r²SCAN+rVV10 single point on a slab in our DFT code, with a search for lower electronic states, 2 runs (84 to 89 atoms): 126 to 510 s each on 16 vCPUs (AMD EPYC, Intel Xeon).", "optB88-vdW single point on a slab in our DFT code, with a search for lower electronic states, 2 runs (84 to 89 atoms): 29 to 109 s each on 16 vCPUs (AMD EPYC, Intel Xeon).", "RPBE single point on a slab in our DFT code, with a search for lower electronic states, 2 runs (84 to 89 atoms): 28 to 143 s each on 16 vCPUs (AMD EPYC, Intel Xeon).", "searches for saddles and their ends with a learned potential, and not DFT (89 atoms): 9 s on one shared H100.", "rev-vdW-DF2 force constants of an adsorbate by finite differences in our DFT code (89 atoms): 1,402 s on 16 vCPUs (Intel Xeon)."]}